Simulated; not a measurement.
{"formula": "Nb6RuIr", "space_group": "Pm-3", "property": "Mössbauer parameters", "of": {"nucleus": "99Ru"}, "method": {"name": "r²SCAN", "program": "dft", "known_error": "In our tests its isomer shifts missed 11 measured ones by 0.06 mm/s on average, of a range of 1.9."}, "notes": ["The parameters are for atoms at rest. Velocities are for the γ ray of 89.4 keV.", "The isomer shift is against Ru metal, from the density at the nucleus by a straight line that is fitted to the measured shifts of 11 sites. Four of those are complex ions, which we calculated in salts of our own choice.", "The values leave out spin–orbit coupling."], "structure": {"cell": {"a": 5.146}, "sites": [["Nb", "6f", 0.2493, 0, 0.5], ["Ru", "1a", 0, 0, 0], ["Ir", "1b", 0.5, 0.5, 0.5]], "relaxed_in": "r²SCAN", "starting_structure": "a calculated one from the Open Quantum Materials Database"}, "values": {"sites": {"Ru": {"isomer_shift_mm_per_s": 0.15, "quadrupole_coupling_mm_per_s": 0}}}, "ground_state": {"method": "r²SCAN", "program": "dft", "energy_above_hull_meV_per_atom": 0, "magnetic_order": "none"}, "notes_on_the_results": {"notes": ["By Löwdin's projections, Ru's d orbitals hold 7.21 electrons. These counts move charge from anions to cations, so they compare only between sites with like neighbours, and to about 0.03 electron."]}, "run_times": {"this_property": ["r²SCAN single point with electric field gradients (8 atoms, 2,662 k-points): 9 s on 16 vCPUs (AMD EPYC).", "r²SCAN single point with electric field gradients (8 atoms, 1,372 k-points): 18 s on 4 vCPUs (AMD EPYC).", "r²SCAN single point (8 atoms, 686 k-points): 14 s on 4 vCPUs (AMD EPYC).", "Together these used 4.5 vCPU-minutes."]}}